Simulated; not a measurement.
{"formula": "Na2LiScF6", "space_group": "P2_1/c", "property": "orbital make-up of the electronic states", "method": {"name": "r²SCAN, with Löwdin's projections of the states", "program": "our DFT code", "known_error": "In our tests on 61 crystals, our DFT code and VASP agreed within 0.05 eV on a centre and 1 point on a share nine times in ten, but another choice of orbitals often changes a share by 10 to 60% of itself, and typically moves a centre by 0.1 eV, or by 0.3 for an early metal's d and 0.7 for a metal's p."}, "notes": ["Our DFT code projects the states on free atoms' orbitals, made orthogonal by Löwdin's method, and our own script averages over energy, so counts and shares are approximate.", "A shell's centre is the mean energy of the middle 80% of its filled states, over all its element's atoms, and its marks are the means around their 10% and 90% points. Its count includes its share of the bonds, so a formally empty shell has one too.", "What a shell has below the lowest energy that is counted, as in the 2s bands of N, O and F, is left out, so its count can be short.", "Energies are from the valence-band top, and states are counted down to −12 eV. A shell may have gaps between its marks, so its centre is a mean and needn't be a level. Weight in a distant band can pull a mark far out, and the centre too.", "The shares of the highest filled and the lowest empty state are means over any states that are degenerate with them. Those within 0.3 eV can differ, since a flatter band nearby can outweigh that state.", "The rest of the states lies in shells that aren't named, such as most elements' outer s, or in no orbital, as between the atoms. Most metals' empty p shells aren't projected on, so their neighbours' counts and shares take in part of that weight.", "The d shell of Sc is wide enough to take in part of the neighbours' states, so its weight in the filled states can be too high.", "The remaining notes are on the crystal's structure and ground state.", "The gap of a halide in r²SCAN is typically 25 to 35% too narrow, by our tests."], "values": {"filled_shells": {"Sc 3d": {"electrons_per_atom": 1.1, "centre_eV": -1.69, "lower_mark_eV": -2.2, "upper_mark_eV": -0.9}, "F 2p": {"electrons_per_atom": 5.7, "centre_eV": -0.94, "lower_mark_eV": -2.0, "upper_mark_eV": -0.1}}, "shares_within_0.3_eV_of_the_valence_band_top_percent": {"F 2p": 99, "the rest": 1}, "shares_within_0.3_eV_of_the_conduction_band_bottom_percent": {"Sc 3d": 89, "F 2p": 9, "the rest": 2}, "shares_of_the_highest_filled_state_percent": {"F 2p": 99, "the rest": 1}, "shares_of_the_lowest_empty_state_percent": {"Sc 3d": 89, "F 2p": 9, "the rest": 3}}, "structure": {"cell": {"a": 5.37, "b": 5.576, "c": 9.366, "beta": 123.9}, "sites": [["Na", "4e", 0.2262, 0.0591, 0.7468], ["Li", "2a", 0, 0, 0], ["Sc", "2d", 0.5, 0, 0.5], ["F", "4e", 0.145, 0.1998, 0.4457], ["F", "4e", 0.2441, 0.7046, 0.4398], ["F", "4e", 0.3635, 0.0411, 0.253]], "relaxed_in": "r²SCAN", "starting_structure": "a calculated one from the Alexandria database"}, "ground_state": {"method": "r²SCAN", "program": "our DFT code", "energy_above_hull_meV_per_atom": 12, "magnetic_order": "none"}, "run_times": {"this_property": ["Our DFT code, r²SCAN single point with density of states (20 atoms, 100 k-points, 770-point k-mesh for the density of states): 30 s on 16 vCPUs (Intel Xeon)."]}}